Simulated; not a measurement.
{"formula": "K4CuAgAs2", "space_group": "C2/m", "property": "relaxed structure and formation energy", "method": {"name": "r²SCAN+rVV10", "program": "dft"}, "notes": ["A learned potential took the relaxation's first steps, and DFT finished it. No distortion of lower symmetry was looked for, except any that an order of spins or orbitals brings, so the crystal may be unstable against one.", "The hull is built from a list of measured and predicted phases of these elements, in the same method. Most of those were relaxed by a learned potential and then loosely by DFT, which in a few left the potential's cell as it was.", "In our tests the cohesive energies of 22 transition metals missed by 0.4 eV per atom on average, and a compound carries its elements' errors in proportion.", "The formation energy is relative to bcc K, fcc Cu, fcc Ag and grey As.", "Our list of phases has no other structure of this formula, so none was compared.", "The gap in r²SCAN+rVV10 is typically 20 to 30% too narrow, by our tests."], "structure": {"cell": {"a": 7.716, "b": 9.914, "c": 5.857, "beta": 92.03}, "sites": [["K", "8j", 0.1427, 0.3296, 0.2505], ["Cu", "2a", 0, 0, 0], ["Ag", "2c", 0, 0, 0.5], ["As", "4i", 0.2505, 0, 0.2337]], "relaxed_in": "r²SCAN+rVV10", "before_relaxation": {"source": "a calculated one from the Open Quantum Materials Database", "space_group": "C2/m", "cell": {"a": 7.753, "b": 10.089, "c": 6.039, "beta": 91.43}, "sites": [["K", "8j", 0.1484, 0.3288, 0.2484], ["Cu", "2a", 0, 0, 0], ["Ag", "2c", 0, 0, 0.5], ["As", "4i", 0.2504, 0, 0.2327]]}}, "values": {"formation_energy_eV_per_atom": -0.465, "energy_above_hull_meV_per_atom": 1, "cohesive_energy_eV_per_atom": 2.6, "band_gap_eV": 1.4, "gap_is_direct": false, "least_direct_gap_eV": 1.51, "density_g_per_cm3": 3.54, "volume_Å3_per_atom": 27.99, "magnetic_order": "none", "dimensions_of_bonding": 3, "is_polar": false, "nearest_neighbours_Å": {"Cu–As": 2.33, "Ag–As": 2.53, "K–As": 3.37}, "neighbours": {"K": "4 As at 3.37 to 3.53 Å, 1 K at 3.38 Å and 1 Ag at 3.51 Å [KAs₄, with angles of 88 to 133°]", "Cu": "2 As at 2.33 Å (180° apart) and 2 Ag at 2.93 Å", "Ag": "2 As at 2.53 Å (180° apart) and 2 Cu at 2.93 Å", "As": "1 Cu at 2.33 Å, 1 Ag at 2.53 Å (Cu–As–Ag 74°) and 8 K at 3.37 to 3.53 Å"}, "shortest_distances_of_other_pairs_Å": {"K–Cu": 3.59}, "lowest_mixture_of_other_formulas": [{"formula": "K2AgAs", "space_group": "Cmcm", "share_of_atoms": 0.5, "formation_energy_eV_per_atom": -0.486, "structure_is_from": "the Materials Project"}, {"formula": "K2CuAs", "space_group": "Cmcm", "share_of_atoms": 0.5, "formation_energy_eV_per_atom": -0.445, "structure_is_from": "the Materials Project"}], "energy_above_that_mixture_meV_per_atom": 1}, "notes_on_the_results": {"notes": ["The relaxed crystal is itself among the listed phases, one from OQMD.", "No moments survive from a start with parallel spins.", "The band gap is indirect, from the zone-boundary point k = (0, 1, 0) to Γ. The least direct gap lies at Γ. Here k is in the reciprocal axes of the conventional cell."], "on_the_method": {"known_error": "On compounds with a large volume per atom in our tests, it missed measured formation enthalpies by 0.06 eV per atom and volumes by 1.7% on average. Its competing phases and elements may have used any of our builds. Put on one zero, their energies agreed within 0.13 meV per atom in nine of ten, but about one magnetic run in fifty ended in another state."}}, "run_times": {"relaxation_and_ground_state": ["The learned potential PET-MAD, first guess at the structure, which DFT may not use (8 atoms): 14 s on 4 vCPUs (AMD EPYC).", "r²SCAN+rVV10 single point, 2 runs (8 atoms): 8 s (36 k-points, spin-polarised) and 12 s (180 k-points) on 4 vCPUs (AMD EPYC).", "r²SCAN+rVV10 relaxation (8 atoms, 36 k-points, 5 steps): 10 s on 4 vCPUs (AMD EPYC).", "r²SCAN+rVV10 single point with band energies (8 atoms, 48 k-points, bands at 100 k-points): 6 s on 16 vCPUs (AMD EPYC).", "r²SCAN+rVV10 single point with band energies (8 atoms, 48 k-points, bands at 10 k-points): 7 s on 4 vCPUs (AMD EPYC).", "Together these used 5.0 vCPU-minutes."]}}